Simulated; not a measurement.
{"formula": "V6PtGa", "space_group": "Pm-3", "property": "magnetic ground state among collinear orders", "method": {"name": "r²SCAN", "program": "dft", "known_error": "On metals of V to Ni other than oxides and halides in our tests, it told rightly whether a magnet has a net moment or is an antiferromagnet in 82 of 96, made strong magnets' net moments 14% too large on average, and gave moments to 13 of 22 that have no magnetic order. Its competing phases and elements may have used any of our builds. Put on one zero, their energies agreed within 0.13 meV per atom in nine of ten, but about one magnetic run in fifty ended in another state."}, "notes": ["The moments are spins alone, and a site's is that within a sphere whose radius is about 0.4 of its atom's shortest bond.", "The values with spin–orbit coupling rest on a further run, with no atom moved and the spins started along c. All the others leave it out.", "Plain r²SCAN's moments in the antiferromagnetic metals that we tested were about right where the measured ones are large, but 1 to 2 μB too high where those are about 2 μB or less. Plain r²SCAN also gives moments, small or large, to many metals that have no magnetic order."], "caution": "Some of these results are doubtful; see the notes after them.", "structure": {"cell": {"a": 4.781}, "sites": [["V", "6f", 0.2484, 0, 0.5], ["Pt", "1a", 0, 0, 0], ["Ga", "1b", 0.5, 0.5, 0.5]], "relaxed_in": "r²SCAN", "starting_structure": "a calculated one from the Open Quantum Materials Database"}, "values": {"magnetic_order": "antiferromagnetic", "kind_of_order_is_decided_in_this_method": false, "net_moment_μB_per_formula_unit": 0.0, "site_moments_μB": {"V": [0.58, -0.58]}, "with_spin_orbit": {"sizes_of_spin_moments_μB": {"V": 0.56}}, "without_it_on_the_same_k_points": {"sizes_of_spin_moments_μB": {"V": 0.58}}, "list_of_orders": [{"order": "the ground state's order (spins opposed in all of the V–V pairs at 2.37 Å and half at 2.92 Å)", "energy_meV_per_magnetic_atom": -2.7}, {"order": "spins opposed in all of the V–V pairs at 2.37 Å (0.5 μB on only 1/3 of the V)", "energy_meV_per_magnetic_atom": -1.0}, {"order": "no moments", "energy_meV_per_magnetic_atom": 0}]}, "ground_state": {"method": "r²SCAN", "program": "dft", "energy_above_hull_meV_per_atom": 9}, "notes_on_the_results": {"notes": ["By their coarse meshes of k-points, the list's energies can be several meV off.", "The magnetic order is undecided, since the lowest states are too close to rank with confidence. The values are for one of them. Spins are opposed in all of the V–V pairs at 2.37 Å and in all at 2.41 Å. The spins form alternating (111) layers, 1.4 Å apart. DFT often gives a metal weak moments that the real one lacks, so this one's may not be real.", "This is the lowest state found from 11 collinear starts. The list's distances and energies, per V, are from rougher runs with fewer k-points, on the structure relaxed from parallel spins. With the two compared states relaxed and with the full k-points, this state lies 3.9 meV per V below the state without moments.", "In its magnetic order, a distortion strains the crystal by up to 0.2%, which is averaged out in the structure that is given."]}}